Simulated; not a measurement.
{"formula": "Mg5In5Sn2", "space_group": "C2/m", "property": "Bader charges", "method": {"name": "r²SCAN, with Bader's analysis of the density", "program": "our DFT code", "known_error": "In our tests on over 100 crystals, our DFT code's and VASP's mean charges of an element differed by 0.01 e in the median, and by about 0.3 e at most, in perchlorates, where our DFT code's match a calculation with all the electrons."}, "notes": ["Sites are numbered by element in the order of the structure's list, and are given only where an element's atoms differ by 0.05 e or more.", "A Bader charge is not an oxidation state: in a salt it's usually smaller, and in an alloy it also counts how the atoms share the space.", "Our own script averages the atoms' charges, and gives any maximum of the density on a bond between two like atoms of a non-metal or metalloid to those atoms.", "Electrons between the atoms, as in an electride, count as an atom's unless the density has a maximum there.", "The values leave out spin–orbit coupling."], "values": {"mean_charges_e": {"Mg": 1.42, "In": -0.8, "Sn": -1.53}, "charges_of_unlike_sites_e": {"In1": -1.16, "In2": -0.79, "In3": -0.63}, "mean_basin_volumes_Å3": {"Mg": 8.5, "In": 32.4, "Sn": 39.8}}, "structure": {"cell": {"a": 14.542, "b": 4.399, "c": 10.133, "beta": 118.84}, "sites": [["Mg", "2a", 0, 0, 0], ["Mg", "4i", 0.0824, 0, 0.7501], ["Mg", "4i", 0.1668, 0, 0.4979], ["In", "2d", 0, 0.5, 0.5], ["In", "4i", 0.2565, 0, 0.2544], ["In", "4i", 0.334, 0, 0.9937], ["Sn", "4i", 0.4188, 0, 0.7435]], "relaxed_in": "r²SCAN", "starting_structure": "a calculated one from the Alexandria database"}, "ground_state": {"method": "r²SCAN", "program": "our DFT code", "energy_above_hull_meV_per_atom": 78, "magnetic_order": "none"}, "run_times": {"this_property": ["Our DFT code, r²SCAN single point with Bader charges (12 atoms, 300 k-points): 18 s on 16 vCPUs (AMD EPYC)."]}}